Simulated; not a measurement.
{"formula": "As2SeS2", "space_group": "P2_1/c", "property": "point defect", "of": {"defect": "Sn on As's site", "site": ["As", "4e", 0.288, 0.673, 0.9832]}, "method": {"name": "HSE06 supercell at one k-point, with the atoms held where r²SCAN+rVV10 left them after a search in PBEsol, and corrected for its size", "program": "VASP 6.6.1, with our DFT code for the band gap and the permittivities, and pydefect 0.10.1 for the correction"}, "notes": ["Only the nearest neighbours are listed, so longer bonds may be left out.", "The remaining notes are on the crystal's structure and ground state.", "The gap in r²SCAN+rVV10 is typically 20 to 30% too narrow, by our tests."], "caution": "Some of these results are doubtful; see the notes after them.", "values": {"host_band_gap_eV": 1.79, "stable_charges": [1, 0, -1], "transition_levels": [{"charges": "+1/0", "above_valence_band_eV": 0.24, "below_conduction_band_eV": 1.55}, {"charges": "0/-1", "above_valence_band_eV": 0.74, "below_conduction_band_eV": 1.05}]}, "structure": {"cell": {"a": 4.483, "b": 9.459, "c": 11.922, "beta": 107.48}, "sites": [["As", "4e", 0.053, 0.1288, 0.2786], ["As", "4e", 0.288, 0.673, 0.9832], ["Se", "4e", 0.1803, 0.0825, 0.6633], ["S", "4e", 0.0603, 0.7044, 0.5987], ["S", "4e", 0.3688, 0.6313, 0.3831]], "relaxed_in": "r²SCAN+rVV10", "starting_structure": "a calculated one from the Materials Project"}, "ground_state": {"method": "r²SCAN+rVV10", "program": "our DFT code", "energy_above_hull_meV_per_atom": 20, "magnetic_order": "none"}, "notes_on_the_results": {"notes": ["Charges from +1 to −1 were calculated, in a supercell of 60 atoms whose images lie 9.5 Å apart. There, at one mean-value k-point, away from Γ, VASP relaxed nine defect structures with PBEsol, and then, with r²SCAN+rVV10, the best at each charge that the defect held. A relaxation stops, often at its first step in the second functional, once it is predicted to gain under 4 meV more in the first or 8 meV in the second, and that gain is counted. One that runs out of steps may have up to 50 meV left. The size correction (after Kumagai and Oba) uses a static permittivity of 7.8 to 15.4 by axis. Of two sites it is on the one that is lowest at a charge of −1, by 0.05 eV in PBEsol. Its other charges were started only there, and on another site its levels may differ.", "VASP then ran HSE06 on four of the defect's structures and on the perfect cell, with the atoms held. Those are the states that were stable in r²SCAN or might become so, and the hybrid hasn't tested any other charge. The valence-band top is the perfect cell's highest level, moved by r²SCAN's step from its k-point to the true top, and the gap of 1.8 eV is HSE06's by our DFT code.", "As the Fermi level rises through the gap, the defect's charge goes from +1 to 0, then −1. (+1/0) lies 0.24 eV above the valence-band top and 1.55 eV below the conduction-band bottom. (0/−1) lies 0.74 eV above the valence-band top and 1.05 eV below the conduction-band bottom.", "Counting from the valence-band top, the study from r²SCAN+rVV10's energies, in the same gap, has (+1/0) at 0.31 eV; (0/−1) at 0.75 eV.", "At a charge of −1, it has 2 S at 2.54 to 2.57 Å and 1 Se at 2.72 Å, where As had 2 S at 2.26 to 2.29 Å and 1 Se at 2.45 Å, and lies 0.3 Å off the site. At a charge of 0, with one unpaired electron and 49% of the atoms' spin on one Sn and one S, it has 2 S at 2.46 to 2.50 Å and 1 Se at 2.62 Å, where As had 2 S at 2.26 to 2.29 Å and 1 Se at 2.45 Å. At a charge of +1, it has 2 S at 2.40 to 2.50 Å and 2 Se at 2.57 to 3.01 Å, where As had 2 S at 2.26 to 2.29 Å and 1 Se at 2.45 Å.", "The remaining notes are on the crystal's structure and ground state.", "The crystal's relaxation moved far from the starting structure.", "The crystal lies 20 meV per atom above another structure of this formula, one from our own calculations in space group P2_1/c too but with its atoms arranged differently."], "on_the_method": {"known_error": "Twenty donors' levels were 0.13 eV from measured ones on average, but the eight deeper than 0.1 eV were 0.3 off and the worst 1.2."}}, "run_times": {"this_property": ["Our DFT code, r²SCAN single point (20 atoms, 20 k-points): 13 s on 4 vCPUs (AMD EPYC).", "Our DFT code, r²SCAN single point (20 atoms, 84 k-points): 14 s on 16 vCPUs (AMD EPYC).", "Our DFT code, r²SCAN single point with band energies, 2 runs (20 atoms, 20 k-points): 9 s (bands at 19 k-points) and 15 s (bands at 63 k-points) on 16 vCPUs (AMD EPYC).", "Our DFT code, HSE06 single point with band energies (20 atoms, 45 k-points, bands at 2 k-points): 3.9 min on 32 vCPUs (AMD EPYC).", "Our DFT code, r²SCAN single point with band energies (20 atoms, 48 k-points, bands at 4 k-points): 9 s on 16 vCPUs (AMD EPYC).", "Our DFT code, r²SCAN DFPT Γ-point phonons, permittivity and Born charges with their ground state (20 atoms, 48 k-points, further k-points of its own for the field's response): 2.5 min on 16 vCPUs (AMD EPYC).", "pydefect, finite-size charge corrections, 17 runs: 2 to 5 s each on 4 vCPUs, summing to 50 s.", "Its runs, timed or not, include those on the perfect crystal, and the semilocal search for the defect's structures."]}}